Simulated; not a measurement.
{"formula": "Cu3VS4", "space_group": "P-43m", "property": "the phonon spectrum, its stability, and the vibrational entropy and zero-point energy", "method": {"name": "harmonic phonons, starting from the crystal as relaxed in r²SCAN", "program": "dft", "settings": {"functional": "r2SCAN"}, "run_in": "r²SCAN", "as_run": ["Harmonic phonons with r²SCAN, by frozen waves at 6 distinct wavevectors, interpolated by phonopy from a superlattice that is at least 18 Å across. The LO–TO splitting is from Born charges and ε∞ found by perturbation theory with r²SCAN."], "by_quantity": ["standard entropy: r²SCAN, harmonic, at 298 K", "heat capacity: r²SCAN, harmonic, at constant volume, at 298 K", "highest phonon at Γ without LO–TO splitting: r²SCAN, harmonic"], "in_general": "Force constants come from frozen waves, after relaxing the crystal again if the functional is another, and the LO–TO splitting from Born charges. Anharmonicity is left out, so a structure that heat keeps stable can have imaginary modes. Soft modes depend strongly on the cell, and therefore on the functional. Nine in ten simple crystals' entropies lie within 6% of measured ones (76 tests; CRC Handbook; Robie and Hemingway, 1995). The DFT code gives the forces and Born charges. Our own scripts find the force constants and frequencies at the calculated wavevectors. phonopy interpolates between them, and the scripts sum over its modes."}, "notes": ["Harmonic phonons with r²SCAN, by frozen waves at 6 distinct wavevectors, interpolated by phonopy from a superlattice that is at least 18 Å across. The LO–TO splitting is from Born charges and ε∞ found by perturbation theory with r²SCAN.", "Dispersion: every mode's frequency in cm⁻¹ along three lines from Γ, in the reciprocal axes of the conventional cell, up to the wave that doubles the primitive cell. A point with * is interpolated. At ζ = 0 the modes have the field of a long wave along that line."], "structure": {"cell": {"a": 5.377}, "sites": [["Cu", "3c", 0, 0.5, 0.5], ["V", "1b", 0.5, 0.5, 0.5], ["S", "4e", 0.2634, 0.2634, 0.2634]], "relaxed_in": "r²SCAN", "starting_structure": "a measured one from the Crystallography Open Database"}, "values": {"has_no_imaginary_phonon_by_r²SCAN": true, "lowest_optical_phonon_at_Γ_(negative_if_imaginary)_by_r²SCAN_in_cm⁻¹": 93, "highest_phonon_at_Γ_without_the_LO_shift_by_r²SCAN_in_cm⁻¹": 452, "lowest_phonon_among_the_waves_that_double_the_cell_(negative_if_imaginary)_by_r²SCAN_in_cm⁻¹": 48, "most_imaginary_phonon_(negative_or_0_if_there_is_none)_by_r²SCAN_in_cm⁻¹": 0, "top_of_the_phonon_spectrum_by_r²SCAN_in_cm⁻¹": 462, "mean_phonon_frequency_by_r²SCAN_in_cm⁻¹": 236, "ratio_of_the_lowest_phonon_gap's_upper_edge_to_its_lower_(1_if_there_is_no_gap)_by_r²SCAN": 1.29, "zero-point_energy_by_r²SCAN_in_meV_per_atom": 43.9, "vibrational_entropy_at_298_K_by_r²SCAN_in_J/(K·mol_of_atoms)": 27.6, "harmonic_heat_capacity_at_298_K_by_r²SCAN_in_J/(K·mol_of_atoms)": 22.0}, "notes_on_the_results": {"notes": ["Stability: no mode is imaginary at the wavevectors that were calculated, and the interpolation finds none between them, though it can miss a weak instability to a uniform strain.", "At Γ the optical modes are at 93 (×3), 158 (×3), 211 (×3), 270 (×3), 292 (×3), 312 (×2), 396 and 452 (×3) cm⁻¹. That is without the field of a longitudinal wave, with which the highest is 460 cm⁻¹. The whole spectrum's top is 462 cm⁻¹.", "On the zone's boundary, where a wave doubles the cell, the lowest mode at each point is 48 cm⁻¹ at M, 50 cm⁻¹ at X and 55 cm⁻¹ at R. The softest has 74% of its kinetic energy on Cu and 26% on S. Cu moves furthest.", "Branches, with each element's share of their kinetic energy: 6 from 0 to 116 cm⁻¹ (72% Cu, 23% S); 3 from 150 to 194 cm⁻¹ (87% Cu); 3 from 201 to 213 cm⁻¹ (35% S, 34% Cu, 31% V); 3 from 258 to 279 cm⁻¹ (80% S, 19% Cu); 5 from 285 to 313 cm⁻¹ (91% S); 1 from 396 to 398 cm⁻¹ (99% S); 3 from 452 to 462 cm⁻¹ (51% V, 47% S). The widest gap between them spans 83 cm⁻¹. The lowest gap runs from 116 to 150 cm⁻¹, and the frequency of its upper edge is 1.29 times that of its lower edge.", "The mean frequency is 236 cm⁻¹. By element it is 143 for Cu, 323 for V and 284 for S. At 298 K the root-mean-square displacement along one axis is 0.111 Å for Cu, 0.077 Å for V and 0.095 Å for S.", "The zero-point energy is 43.9 meV per atom, and the vibrational free energy, with it, is 2 meV per atom at 298 K, −112 at 600 K and −322 at 1000 K. At 298 K the entropy is 27.6 and the heat capacity at constant volume 22.0 J/(K·mol of atoms), which is 88% of 3R. These leave out anharmonicity and thermal expansion.", "Along (ζ, 0, 0), ζ = 0: 0 (×3), 93 (×3), 158 (×3), 211 (×2), 212, 270 (×3), 292 (×2), 293, 312 (×2), 396, 452 (×2), 460; ζ = 1/8*: 17 (×2), 38, 93 (×2), 94, 157 (×2), 159, 211 (×2), 211, 269 (×2), 271, 293 (×2), 293, 310, 311, 396, 452 (×2), 460; ζ = 1/4*: 33 (×2), 71, 91 (×2), 96, 156 (×2), 162, 209, 211 (×2), 267 (×2), 274, 295, 295 (×2), 307, 308, 396, 452 (×2), 459; ζ = 3/8*: 45 (×2), 88 (×2), 93, 98, 155 (×2), 166, 205, 211 (×2), 265 (×2), 277, 297, 297 (×2), 303, 305, 396, 452 (×2), 457; ζ = 1/2: 50 (×2), 87 (×2), 99, 100, 155 (×2), 169, 203, 210 (×2), 265 (×2), 279, 297 (×2), 299, 300, 304, 396, 452 (×2), 457.", "Along (ζ, ζ, 0), ζ = 0: as above; ζ = 1/8*: 26, 34, 48, 92, 92, 95, 157, 157, 159, 210, 211, 212, 268, 270, 270, 293, 294, 294, 310, 310, 396, 452 (×2), 460; ζ = 1/4: 50, 59, 82, 87, 92, 98, 155 (×2), 165, 207, 209, 212, 264, 270, 271, 295, 297, 299, 305, 306, 396, 453, 453, 459; ζ = 3/8*: 57, 70, 87, 91, 100, 104, 153, 154, 175, 203, 205, 213, 260, 272, 273, 292, 296, 302, 305, 306, 396, 455, 455, 458; ζ = 1/2: 48, 83, 88 (×2), 107 (×2), 152, 154, 181, 201 (×2), 213, 258, 273 (×2), 291, 294, 303, 306 (×2), 397, 456 (×2), 458.", "Along (ζ, ζ, ζ), ζ = 0: as above; ζ = 1/8*: 37 (×2), 56, 90, 94 (×2), 157 (×2), 160, 210 (×2), 212, 269 (×2), 269, 294 (×2), 295, 309 (×2), 396, 452 (×2), 460; ζ = 1/4*: 61 (×2), 79, 96, 98 (×2), 154 (×2), 169, 207 (×2), 211, 267 (×2), 268, 294 (×2), 302, 307 (×2), 396, 454 (×2), 460; ζ = 3/8*: 61 (×2), 64, 110 (×2), 112, 151 (×2), 184, 205 (×2), 209, 267 (×2), 267, 288 (×2), 310, 311 (×2), 397, 459 (×2), 462; ζ = 1/2: 55 (×3), 116 (×3), 150 (×2), 194, 204 (×3), 267 (×3), 285 (×2), 313 (×3), 398, 462 (×3)."]}, "run_times": {"this_calculation": ["r²SCAN single point, 5 runs (8 atoms, 128 k-points): 10 to 47 s each on 4 vCPUs, summing to 2.3 min.", "r²SCAN single point, 25 runs: from 14 s (16 atoms, 64 k-points) to 2.3 min (32 atoms, 32 k-points) on 16 vCPUs, summing to 18 min.", "r²SCAN DFPT permittivity and Born charges with their ground state (8 atoms, 5×5×5 k-mesh, 6×6×6 k-mesh for the field's response in a reduced basis): 2.0 min on 4 vCPUs (Intel Xeon).", "phonopy, phonon spectrum and thermal properties from given force constants (8 atoms): 2 s on 4 vCPUs (Intel Xeon).", "phonopy, phonon dispersion from given force constants (8 atoms): 2 s on 4 vCPUs (Intel Xeon).", "Together these used 5.0 vCPU-hours."]}}